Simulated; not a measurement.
{"formula": "Rh3PdZn4", "space_group": "I4/mmm", "property": "electric field gradients and quadrupole couplings", "method": {"name": "r²SCAN", "program": "our DFT code", "known_error": "In our tests on 74 crystals, 83 quadrupole couplings of various elements lay typically 10% from the measured ones, and within 25% four times in five, though small ones can be far off."}, "notes": ["The gradients are for atoms at rest. Vzz is the tensor's principal value of largest size. A coupling is the size of eQVzz/h, for the isotope's tabulated quadrupole moment Q (Stone, IAEA, INDC(NDS)-0833, 2021). A site's number counts its element's sites in the structure's order.", "The gradient at Pd is what is left of large parts that cancel. In our repeats of gradients over 0.3 × 10²¹ V/m² that passed our other checks, our DFT code's and VASP's sizes differed by over a quarter at 3 of 36 sites of Pd and 12 of 55 of Pt."], "caution": "Some of these results are doubtful; see the notes after them.", "values": {"sites": {"Rh1": {"Vzz_1e21_V_per_m2": -0.82, "asymmetry": 0.0}, "Rh2": {"Vzz_1e21_V_per_m2": 0.67, "asymmetry": 0.0}, "Pd": {"Vzz_1e21_V_per_m2": 0.93, "asymmetry": 0.0, "isotope": "105Pd", "quadrupole_coupling_size_MHz": 14.9, "highest_NQR_line_MHz": 4.48}, "Zn": {"Vzz_1e21_V_per_m2": -0.73, "asymmetry": 0.91, "Vzz_axis": "at right angles to c", "isotope": "67Zn", "quadrupole_coupling_size_MHz": 2.15, "highest_NQR_line_MHz": 0.577}}}, "structure": {"cell": {"a": 4.237, "c": 11.954}, "sites": [["Rh", "2a", 0, 0, 0], ["Rh", "4e", 0, 0, 0.2496], ["Pd", "2b", 0, 0, 0.5], ["Zn", "8g", 0, 0.5, 0.1266]], "relaxed_in": "r²SCAN", "starting_structure": "a guess, made by putting other elements into another crystal's structure, and relaxing or resizing it with learned potentials"}, "ground_state": {"method": "r²SCAN", "program": "our DFT code", "energy_above_hull_meV_per_atom": 0, "magnetic_order": "none"}, "notes_on_the_results": {"notes": ["At Rh1, Rh2 and Pd, a coarser mesh of k-points may change the gradient by up to a quarter, or by 0.04 × 10²¹ V/m² where it is small.", "Where the asymmetry is near 1, Vzz's sign and axis say little."]}, "run_times": {"this_property": ["Our DFT code, r²SCAN single point with electric field gradients (8 atoms, 4,000 k-points): 15 s on 16 vCPUs (AMD EPYC).", "Our DFT code, r²SCAN single point with electric field gradients (8 atoms, 1,728 k-points): 31 s on 4 vCPUs (AMD EPYC).", "Together these used 6.1 vCPU-minutes."]}}